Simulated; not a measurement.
{"formula": "UTiNb2O10", "space_group": "Fddd", "property": "spin–orbit splittings at the band edges", "method": {"name": "r²SCAN with spin–orbit coupling", "program": "dft", "known_error": "In our tests on 11 semiconductors with no atom heavier than tellurium, r²SCAN's split-off energies were typically 5% under the measured ones (in Carrier and Wei, arXiv:cond-mat/0403409), while its gaps are usually too narrow, and its spin splittings have had only one test against measurement (Sakano et al., arXiv:1205.3005)."}, "notes": ["The bands, and so the gap, were made self-consistent with spin–orbit coupling, with no atom moved.", "The crystal has an inversion, which with time reversal keeps every level twofold, so no band's spins are split.", "Coordinates of k are in the reciprocal axes of the conventional cell.", "The remaining notes are on the crystal's structure and ground state.", "Where empty 5f levels set the gap, that in r²SCAN can be far narrower than a hybrid functional's, and we haven't tested it against measurement.", "With spin–orbit coupling a gap in r²SCAN is usually too narrow, so it needn't be nearer the real one than the gap without."], "structure": {"origin_choice": 2, "cell": {"a": 7.239, "b": 12.479, "c": 16.902}, "sites": [["U", "8a", 0.125, 0.125, 0.125], ["Ti", "8b", 0.125, 0.125, 0.625], ["Nb", "16g", 0.125, 0.125, 0.4029], ["O", "16f", 0.125, 0.3289, 0.125], ["O", "16g", 0.125, 0.125, 0.0197], ["O", "16g", 0.125, 0.125, 0.5085], ["O", "32h", 0.0746, 0.2735, 0.8744]], "relaxed_in": "r²SCAN", "starting_structure": "a calculated one from the Materials Project"}, "values": {"r²SCAN_gap_without_the_coupling_eV": 2.51, "r²SCAN_gap_with_the_coupling_eV": 2.3, "valence_top_at": "Γ", "conduction_bottom_at": "near k = (0.25, 0, 0)", "valence_spin_splitting_meV": 0, "valence_spin_splitting_coefficient_α_eV_Å": 0, "conduction_spin_splitting_meV": 0, "conduction_spin_splitting_coefficient_α_eV_Å": 0}, "ground_state": {"method": "r²SCAN", "program": "dft", "energy_above_hull_meV_per_atom": 0, "magnetic_order": "none"}, "notes_on_the_results": {"notes": ["Without the coupling, neither edge is a threefold level that lies clear of the other bands, so no split-off energy is given."]}, "run_times": {"this_property": ["r²SCAN+SOC single point with band energies (28 atoms, 32 k-points, with a search for the band edges over many further k-points): 10 min on 16 vCPUs (AMD EPYC)."]}}